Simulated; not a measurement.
{"formula": "CoMn(PO4)2", "space_group": "P2_1/m", "property": "phonon spectrum", "method": {"name": "harmonic phonons by finite displacements in r²SCAN+U", "program": "The DFT code for the forces and phonopy 4.13 for the interpolation, with our own scripts for the force constants and sums", "known_error": "In our tests of r²SCAN on magnetic insulators, mostly with a U, the highest optical frequency at Γ, without any longitudinal shift, was typically 1% from the measured one and at worst 35% (17 crystals), and the entropy, which lacks the spins' part, up to 22% too low (4)."}, "notes": ["The force constants are from frozen waves at 8 distinct wavevectors, on a superlattice that is at least 9 Å across.", "The LO–TO splitting is from Born charges and ε∞ found by perturbation theory with PBEsol+U, on the crystal as relaxed in PBEsol+U, with a U of 3.32 eV on Co and 3.9 eV on Mn, so the longitudinal modes and the highest frequency are less sure than the rest.", "The optical frequencies at Γ are without the shift of the longitudinal modes.", "On a superlattice under 10 Å across the displacements may be off by 5% or more, since it has few of the long waves on which they rest.", "The sums over the modes are given whether or not the crystal survives to each temperature, and leave out anharmonicity, thermal expansion and the spins' part.", "An instability between the calculated wavevectors could be missed, as could a weak one to a uniform strain.", "The Debye temperature is that of a Debye spectrum with the same mean frequency, and can lie far from the usual one, which rests on the sound waves.", "The dispersion's lines are in the reciprocal axes of the conventional cell, and run from Γ up to the wave that doubles the primitive cell. A point with * is interpolated, which is least sure for the lowest branches, and can make a real mode imaginary. At ζ = 0 the longitudinal modes have their shift for that direction. On a superlattice under 10 Å across, a low mode with * can be off by half or more, as one was in our test of HfVGe.", "Wavevectors q are in the reciprocal axes of the conventional cell.", "The remaining notes are on the crystal's structure and ground state.", "In our tests on oxides, the gap in r²SCAN with a U missed measured ones by 0.5 eV on average, and was about as often too wide as too narrow.", "r²SCAN+U can choose the wrong magnetic order, or give one to a crystal that really has none."], "values": {"has_imaginary_modes": false, "highest_frequency_cm-1": 1204, "optical_frequencies_at_gamma_cm-1": [78, 79, 100, 114, 147, 157, 176, 178, 178, 180, 194, 197, 216, 229, 233, 243, 245, 246, 247, 252, 258, 290, 298, 305, 305, 313, 319, 321, 337, 340, 347, 374, 384, 400, 412, 421, 432, 494, 499, 503, 505, 521, 536, 539, 548, 554, 564, 593, 600, 634, 647, 666, 674, 874, 878, 916, 924, 945, 950, 965, 973, 1005, 1015, 1044, 1070, 1077, 1089, 1106, 1192], "highest_longitudinal_frequency_at_gamma_cm-1": 1196, "frequencies_at_zone_boundary_cm-1": {"q = (0, 0, 1/2)": [51, 53, 54, 56, 100, 111, 112, 113, 167, 167, 168, 175, 193, 200, 210, 212, 222, 227, 240, 240, 247, 254, 259, 261, 282, 287, 292, 305, 312, 315, 331, 339, 358, 379, 381, 387, 394, 415, 424, 432, 494, 498, 504, 513, 525, 540, 540, 547, 555, 570, 593, 597, 638, 644, 675, 677, 874, 877, 917, 923, 947, 951, 965, 972, 1006, 1030, 1047, 1076, 1095, 1101, 1178, 1204], "q = (0, 1/2, 0)": [81, 81, 100, 100, 122, 122, 141, 141, 182, 182, 194, 194, 222, 222, 222, 222, 228, 228, 233, 233, 252, 252, 266, 266, 289, 289, 310, 310, 321, 321, 340, 340, 351, 351, 389, 389, 406, 406, 424, 424, 500, 500, 514, 514, 518, 518, 547, 547, 560, 560, 595, 595, 649, 649, 665, 665, 926, 926, 937, 937, 960, 960, 977, 977, 1008, 1008, 1061, 1061, 1080, 1080, 1130, 1130], "q = (1/2, 0, 1/2)": [82, 91, 95, 103, 112, 132, 157, 172, 174, 175, 179, 193, 195, 211, 211, 219, 225, 231, 232, 234, 237, 243, 250, 255, 277, 279, 280, 297, 299, 307, 309, 319, 355, 368, 377, 389, 398, 415, 415, 436, 495, 502, 518, 523, 526, 534, 536, 547, 551, 562, 589, 596, 651, 663, 674, 680, 879, 881, 910, 916, 942, 950, 963, 972, 1012, 1013, 1071, 1082, 1088, 1114, 1128, 1160], "q = (1/2, 0, 0)": [85, 86, 119, 119, 127, 140, 157, 158, 165, 176, 183, 197, 198, 204, 205, 213, 217, 231, 232, 234, 235, 240, 247, 248, 266, 266, 281, 287, 313, 313, 314, 329, 342, 352, 390, 407, 408, 419, 423, 436, 496, 501, 505, 514, 536, 537, 537, 546, 549, 559, 587, 595, 650, 660, 674, 682, 879, 881, 910, 916, 942, 949, 963, 971, 1013, 1016, 1077, 1081, 1092, 1101, 1144, 1150], "q = (0, 1/2, 1/2)": [98, 98, 107, 107, 125, 125, 131, 131, 186, 186, 192, 192, 215, 215, 219, 219, 229, 229, 240, 240, 253, 253, 253, 253, 282, 282, 313, 313, 321, 321, 338, 338, 365, 365, 391, 391, 405, 405, 421, 421, 502, 502, 509, 509, 534, 534, 537, 537, 558, 558, 594, 594, 649, 649, 665, 665, 926, 926, 942, 942, 952, 952, 965, 965, 1012, 1012, 1062, 1062, 1100, 1100, 1121, 1121], "q = (1/2, 1/2, 0)": [118, 118, 146, 146, 156, 156, 166, 166, 187, 187, 189, 189, 203, 203, 209, 209, 217, 217, 230, 230, 246, 246, 253, 253, 282, 282, 293, 293, 321, 321, 332, 332, 344, 344, 405, 405, 422, 422, 435, 435, 507, 507, 514, 514, 523, 523, 531, 531, 553, 553, 595, 595, 650, 650, 675, 675, 922, 922, 936, 936, 946, 946, 958, 958, 1010, 1010, 1081, 1081, 1083, 1083, 1134, 1134], "q = (1/2, 1/2, 1/2)": [121, 121, 126, 126, 152, 152, 163, 163, 185, 185, 190, 190, 206, 206, 214, 214, 220, 220, 225, 225, 259, 259, 263, 263, 282, 282, 290, 290, 322, 322, 327, 327, 358, 358, 384, 384, 418, 418, 436, 436, 510, 510, 515, 515, 524, 524, 528, 528, 557, 557, 597, 597, 650, 650, 675, 675, 923, 923, 937, 937, 946, 946, 958, 958, 1008, 1008, 1068, 1068, 1098, 1098, 1133, 1133]}, "dispersion_cm-1": {"(ζ, 0, 0)": {"ζ = 0": [0, 0, 0, 78, 79, 100, 114, 147, 157, 178, 178, 180, 185, 194, 197, 216, 229, 233, 243, 246, 247, 252, 258, 267, 290, 299, 305, 305, 313, 319, 321, 337, 341, 350, 374, 384, 400, 421, 422, 432, 494, 499, 503, 505, 526, 539, 540, 548, 558, 564, 597, 600, 647, 656, 666, 674, 874, 878, 916, 924, 945, 950, 965, 973, 1005, 1036, 1044, 1074, 1077, 1106, 1135, 1193], "ζ = 1/4*": [49, 56, 88, 91, 115, 127, 130, 161, 161, 172, 176, 188, 195, 197, 202, 217, 224, 227, 237, 241, 244, 246, 254, 257, 278, 279, 294, 299, 313, 317, 318, 330, 340, 353, 384, 399, 408, 418, 420, 433, 495, 500, 505, 510, 530, 538, 540, 547, 556, 558, 590, 594, 643, 665, 674, 678, 876, 879, 913, 920, 943, 949, 964, 972, 1009, 1022, 1063, 1080, 1080, 1109, 1137, 1171], "ζ = 1/2": [85, 86, 119, 119, 127, 140, 157, 158, 165, 176, 183, 197, 198, 204, 205, 213, 217, 231, 232, 234, 235, 240, 247, 248, 266, 266, 281, 287, 313, 313, 314, 329, 342, 352, 390, 407, 408, 419, 423, 436, 496, 501, 505, 514, 536, 537, 537, 546, 549, 559, 587, 595, 650, 660, 674, 682, 879, 881, 910, 916, 942, 949, 963, 971, 1013, 1016, 1077, 1081, 1092, 1101, 1144, 1150]}, "(0, ζ, 0)": {"ζ = 0": [0, 0, 0, 78, 82, 100, 114, 147, 157, 176, 178, 178, 180, 194, 198, 216, 229, 235, 243, 245, 246, 250, 258, 276, 290, 298, 305, 306, 313, 321, 337, 338, 340, 347, 374, 384, 401, 412, 421, 452, 496, 503, 505, 521, 526, 536, 539, 548, 554, 564, 593, 600, 634, 647, 666, 674, 878, 913, 924, 945, 950, 965, 973, 989, 1005, 1015, 1044, 1070, 1077, 1089, 1106, 1192], "ζ = 1/4*": [39, 53, 77, 104, 109, 129, 141, 149, 162, 171, 171, 187, 195, 207, 207, 227, 228, 236, 240, 242, 243, 252, 261, 275, 291, 293, 299, 303, 316, 329, 337, 338, 347, 350, 382, 385, 402, 404, 430, 439, 494, 499, 511, 513, 524, 535, 537, 549, 556, 564, 593, 598, 640, 649, 665, 670, 896, 926, 928, 945, 955, 966, 967, 986, 1005, 1013, 1049, 1068, 1077, 1086, 1111, 1168], "ζ = 1/2": [81, 81, 100, 100, 122, 122, 141, 141, 182, 182, 194, 194, 222, 222, 222, 222, 228, 228, 233, 233, 252, 252, 266, 266, 289, 289, 310, 310, 321, 321, 340, 340, 351, 351, 389, 389, 406, 406, 424, 424, 500, 500, 514, 514, 518, 518, 547, 547, 560, 560, 595, 595, 649, 649, 665, 665, 926, 926, 937, 937, 960, 960, 977, 977, 1008, 1008, 1061, 1061, 1080, 1080, 1130, 1130]}, "(0, 0, ζ)": {"ζ = 0": [0, 0, 0, 78, 79, 100, 114, 147, 157, 176, 178, 178, 181, 194, 197, 219, 229, 233, 243, 245, 246, 247, 252, 258, 290, 299, 305, 305, 313, 319, 321, 337, 346, 374, 377, 384, 400, 421, 422, 432, 494, 499, 503, 505, 523, 539, 546, 548, 554, 564, 593, 600, 634, 647, 674, 677, 874, 878, 916, 924, 947, 950, 965, 973, 1005, 1032, 1044, 1077, 1089, 1106, 1170, 1196], "ζ = 1/4*": [28, 30, 52, 71, 79, 100, 113, 145, 161, 163, 174, 177, 187, 200, 201, 218, 226, 229, 240, 242, 247, 250, 256, 260, 290, 291, 296, 305, 313, 317, 327, 337, 354, 377, 378, 386, 397, 419, 423, 432, 494, 499, 504, 509, 524, 540, 543, 547, 555, 567, 593, 599, 636, 646, 675, 677, 874, 877, 916, 924, 947, 950, 965, 973, 1006, 1031, 1045, 1076, 1092, 1104, 1174, 1200], "ζ = 1/2": [51, 53, 54, 56, 100, 111, 112, 113, 167, 167, 168, 175, 193, 200, 210, 212, 222, 227, 240, 240, 247, 254, 259, 261, 282, 287, 292, 305, 312, 315, 331, 339, 358, 379, 381, 387, 394, 415, 424, 432, 494, 498, 504, 513, 525, 540, 540, 547, 555, 570, 593, 597, 638, 644, 675, 677, 874, 877, 917, 923, 947, 951, 965, 972, 1006, 1030, 1047, 1076, 1095, 1101, 1178, 1204]}}, "density_of_states": {"bin_width_cm-1": 100, "percent_of_modes": [3, 15, 20, 12, 7, 15, 6, 0, 1, 10, 7, 4, 0]}, "mean_frequency_cm-1": 490, "mean_frequency_by_element_cm-1": {"Co": 242, "Mn": 265, "P": 622, "O": 516}, "debye_temperature_of_the_mean_frequency_K": 940, "widest_gap_cm-1": 189, "branch_groups": [{"branches": 40, "range_cm-1": [0, 452], "kinetic_energy_percent": {"O": 62, "Co": 14, "Mn": 14, "P": 11}}, {"branches": 10, "range_cm-1": [493, 570], "kinetic_energy_percent": {"O": 79, "P": 17}}, {"branches": 2, "range_cm-1": [587, 600], "kinetic_energy_percent": {"O": 68, "P": 23}}, {"branches": 4, "range_cm-1": [634, 685], "kinetic_energy_percent": {"O": 71, "P": 21}}, {"branches": 8, "range_cm-1": [874, 989], "kinetic_energy_percent": {"O": 76, "P": 24}}, {"branches": 8, "range_cm-1": [1005, 1204], "kinetic_energy_percent": {"O": 65, "P": 35}}], "zero_point_energy_meV_per_atom": 91.2, "vibrational_free_energy_meV_per_atom": {"50 K": 91, "100 K": 90, "200 K": 84, "298 K": 71, "600 K": 2, "1000 K": -142}, "vibrational_entropy_J_per_K_mol_atoms": {"50 K": 0.7, "100 K": 3.1, "200 K": 9.4, "298 K": 15.1, "600 K": 28.5, "1000 K": 40.1}, "isochoric_heat_capacity_J_per_K_mol_atoms": {"50 K": 1.7, "100 K": 5.9, "200 K": 12.3, "298 K": 16.2, "600 K": 21.6, "1000 K": 23.6}, "isochoric_specific_heat_at_298_K_J_per_g_K": 0.642, "mean_on_site_force_constant_N_per_m": {"Co": 256, "Mn": 305, "P": 939, "O": 341}, "rms_displacement_along_one_axis_at_298_K_Å": {"Co": 0.073, "Mn": 0.073, "P": 0.069, "O": 0.087}, "rms_displacement_along_one_axis_at_0_K_Å": {"Co": 0.039, "Mn": 0.04, "P": 0.04, "O": 0.056}, "rms_displacement_by_axis_at_298_K_Å": {"Co": {"a": 0.075, "b": 0.069, "c": 0.073}, "Mn": {"a": 0.078, "b": 0.068, "c": 0.073}, "P": {"a": 0.072, "b": 0.069, "c": 0.064}, "O": {"a": 0.085, "b": 0.091, "c": 0.085}}}, "structure": {"cell": {"a": 4.738, "b": 5.809, "c": 9.732, "beta": 91.42}, "sites": [["Co", "2e", 0.0687, 0.25, 0.2803], ["Mn", "2e", 0.4264, 0.25, 0.7823], ["P", "2e", 0.6034, 0.25, 0.0934], ["P", "2e", 0.8944, 0.25, 0.5942], ["O", "2e", 0.2147, 0.25, 0.6192], ["O", "2e", 0.2889, 0.25, 0.1142], ["O", "2e", 0.6628, 0.25, 0.9395], ["O", "2e", 0.8309, 0.25, 0.4414], ["O", "4f", 0.247, 0.5421, 0.3319], ["O", "4f", 0.2411, 0.5456, 0.8334]], "relaxed_in": "r²SCAN+U (U = 2.3 eV on Co and 1.7 eV on Mn)", "starting_structure": "a calculated one from the Materials Project"}, "ground_state": {"method": "r²SCAN+U", "program": "dft", "energy_above_hull_meV_per_atom": 33, "magnetic_order": "antiferromagnetic", "kind_of_order_is_decided_in_this_method": false}, "notes_on_the_results": {"notes": ["The zone's boundary is listed only where a wave doubles the cell. The softest mode there has 41% of its kinetic energy on O, 34% on Co and 20% on P, and moves the atoms mostly along b. O moves furthest.", "The forces are those of its calculated antiferromagnetic order at 0 K."]}, "run_times": {"this_property": ["r²SCAN+U single point, 183 runs (spin-polarised): from 38 s (48 atoms, 48 k-points) to 7.4 min (96 atoms, 24 k-points) on 16 vCPUs, summing to 8.0 h.", "PBEsol+U single point, 4 runs (48 atoms, spin-polarised): from 12 s (16 k-points) to 53 s (96 k-points) on 16 vCPUs (AMD EPYC), summing to 1.8 min.", "PBEsol+U search for the lowest filling of the orbitals (48 atoms, 9 k-points, spin-polarised, light settings): 2.6 min on 4 vCPUs (AMD EPYC).", "PBEsol+U relaxation (48 atoms, 40 k-points, spin-polarised, 6 steps): 29 s on 16 vCPUs (AMD EPYC).", "PBEsol+U single point with band energies, 3 runs (48 atoms, 84 k-points, spin-polarised): from 40 s (bands at 10 k-points) to 81 s (bands at 84 k-points) on 16 vCPUs (AMD EPYC), summing to 2.8 min.", "PBEsol+U DFPT permittivity and Born charges with their ground state (48 atoms, 40 k-points, further k-points of its own for the field's response, spin-polarised): 9.7 min on 16 vCPUs (AMD EPYC).", "phonopy, phonon spectrum and thermal properties from given force constants (24 atoms): 18 s on 4 vCPUs (Intel Xeon).", "phonopy, phonon density of states from given force constants (24 atoms): 6 s on 4 vCPUs (Intel Xeon).", "phonopy, phonon dispersion from given force constants (24 atoms): 2 s on 4 vCPUs (Intel Xeon).", "Together these used 132 vCPU-hours."]}}